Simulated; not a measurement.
{"formula": "Zn4BeS5", "space_group": "I-4m2", "property": "electronic permittivity and Born charges", "method": {"name": "HSE06 perturbation theory, with the ions held, on the structure from r²SCAN", "program": "dft", "known_error": "In our tests of HSE06 on 19 crystals without moments, the electronic permittivity was typically 2% from the measured one, and at worst 35% too low."}, "notes": ["Those differ slightly, which adds to the error of any difference between the runs, and can by itself fail a check.", "The indices and the reflectance, at normal incidence, hold well below the gap and above the vibrations, and the polarisability is by Clausius and Mossotti's relation. A single permittivity is a mean over directions, and the single index and the reflectance follow from the mean electronic permittivity. The principal indices are listed lowest first, and the birefringence is their spread.", "Tensors have x along a and y in the plane of a and b, and a Born tensor is that of the atom at its site's listed position, with a row for each direction of the field. An element's sites are numbered in the structure's order.", "The structure's stability wasn't tested in HSE06.", "The remaining notes are on the crystal's structure and ground state.", "The gap in r²SCAN is typically 20 to 30% too narrow, by our tests."], "caution": "Some of these results are doubtful; see the notes after them.", "values": {"electronic_permittivity": 5.11, "refractive_index": 2.26, "principal_refractive_indices": [2.256, 2.256, 2.267], "birefringence": 0.011, "reflectance_below_the_gap": 0.149, "electronic_polarisability_Å3_per_formula_unit": 25.5, "electronic_permittivity_tensor": [[5.09, 0, 0], [0, 5.09, 0], [0, 0, 5.14]], "born_charges_e": [{"site": "Zn1", "mean": 1.97, "tensor": [[1.94, 0, 0], [0, 1.94, 0], [0, 0, 2.01]]}, {"site": "Zn2", "mean": 1.97, "tensor": [[1.95, 0, 0], [0, 1.91, 0], [0, 0, 2.06]]}, {"site": "Be", "mean": 1.85, "tensor": [[1.98, 0, 0], [0, 1.98, 0], [0, 0, 1.58]]}, {"site": "S1", "mean": -1.96, "tensor": [[-1.94, 0, 0], [0, -1.94, 0], [0, 0, -2.01]]}, {"site": "S2", "mean": -1.92, "tensor": [[-1.83, 0, 0], [0, -2.1, 0], [0, 0, -1.84]]}, {"site": "S3", "mean": -1.96, "tensor": [[-1.94, 0, 0], [0, -1.92, 0], [0, 0, -2.02]]}]}, "structure": {"cell": {"a": 3.726, "c": 26.625}, "sites": [["Zn", "4e", 0, 0, 0.1981], ["Zn", "4e", 0, 0, 0.4057], ["Be", "2a", 0, 0, 0], ["S", "2c", 0, 0.5, 0.25], ["S", "4f", 0, 0.5, 0.042], ["S", "4f", 0, 0.5, 0.6462]], "relaxed_in": "r²SCAN", "starting_structure": "a calculated one, made by putting other elements into a structure from the Materials Project or the Crystallography Open Database and relaxing it with the learned potential PET-OMat"}, "ground_state": {"method": "r²SCAN", "program": "dft", "energy_above_hull_meV_per_atom": 22, "magnetic_order": "none"}, "notes_on_the_results": {"notes": ["The field's k-mesh was a little too coarse. So HSE06's response is corrected by two thirds of the change that r²SCAN shows from that mesh to a converged one, since HSE06's electronic permittivity changed by about that share in our tests. Uncorrected, the mean electronic permittivity is 5.07."]}, "run_times": {"this_property": ["HSE06 single point (10 atoms, 25 k-points): 10 s on 16 vCPUs (AMD EPYC).", "HSE06 DFPT permittivity and Born charges with their ground state, 2 runs (10 atoms): 4.1 min (25 k-points) and 9.3 min (49 k-points) on 16 vCPUs (AMD EPYC).", "r²SCAN DFPT permittivity and Born charges with their ground state (10 atoms, 49 k-points): 1.7 min on 4 vCPUs (AMD EPYC).", "r²SCAN DFPT permittivity and Born charges with their ground state (10 atoms, 49 k-points, further k-points of its own for the field's response): 43 s on 4 vCPUs (AMD EPYC).", "Together these used 3.8 vCPU-hours."]}}